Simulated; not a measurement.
{"formula": "Y4TeSe5", "space_group": "C2/m", "property": "spin–orbit splittings at the band edges", "method": {"name": "r²SCAN with spin–orbit coupling", "program": "dft", "known_error": "In our tests on 11 semiconductors with no atom heavier than tellurium, r²SCAN's split-off energies were typically 5% under the measured ones (in Carrier and Wei, arXiv:cond-mat/0403409), while its gaps are usually too narrow, and its spin splittings have had only one test against measurement (Sakano et al., arXiv:1205.3005)."}, "notes": ["The bands, and so the gap, were made self-consistent with spin–orbit coupling, with no atom moved.", "The crystal has an inversion, which with time reversal keeps every level twofold, so no band's spins are split.", "Coordinates of k are in the reciprocal axes of the conventional cell."], "caution": "Some of these results are doubtful; see the notes after them.", "values": {"r²SCAN_gap_without_the_coupling_eV": 0.46, "r²SCAN_gap_with_the_coupling_eV": 0.37, "valence_top_at": "Γ", "conduction_bottom_at": "zone-boundary point k = (1, 0, 0)", "valence_spin_splitting_meV": 0, "valence_spin_splitting_coefficient_α_eV_Å": 0, "conduction_spin_splitting_meV": 0, "conduction_spin_splitting_coefficient_α_eV_Å": 0}, "structure": {"cell": {"a": 17.899, "b": 4.146, "c": 8.46, "beta": 107.97}, "sites": [["Y", "4i", 0.1863, 0, 0.1313], ["Y", "4i", 0.4922, 0, 0.7244], ["Te", "2a", 0, 0, 0], ["Se", "2c", 0, 0, 0.5], ["Se", "4i", 0.3324, 0, 0.66], ["Se", "4i", 0.341, 0, 0.1259]], "relaxed_in": "r²SCAN+rVV10", "starting_structure": "a calculated one from the Alexandria database"}, "ground_state": {"method": "r²SCAN+rVV10", "program": "dft", "energy_above_hull_meV_per_atom": 97, "magnetic_order": "none"}, "notes_on_the_results": {"notes": ["Without the coupling, the valence edge at Γ has three levels within 378 meV. With it, the second pair of levels there lies 202 meV lower than the first, and the third 635 meV lower. The closest fit to one threefold level has a split-off energy of 461 meV. That doesn't count as a value, since levels so far apart may be unrelated, and fit by chance.", "Without the coupling, the conduction edge isn't a threefold level that lies clear of the other bands, so it gets no split-off energy.", "The remaining notes are on the crystal's structure and ground state.", "In r²SCAN+rVV10, a gap as narrow as this crystal's is often half the real one, or less."]}, "run_times": {"this_property": ["r²SCAN single point, 2 runs (10 atoms): 9 s (36 k-points) and 25 s (160 k-points) on 4 vCPUs (AMD EPYC).", "r²SCAN single point with band energies (10 atoms, 80 k-points, bands at 156 k-points): 18 s on 16 vCPUs (Intel Xeon).", "r²SCAN single point with band energies (10 atoms, 80 k-points, bands at 11 k-points): 12 s on 4 vCPUs (AMD EPYC).", "r²SCAN+SOC single point with band energies (10 atoms, 60 k-points, with a search for the band edges over many further k-points): 18 s on 16 vCPUs (AMD EPYC).", "Together these used 13 vCPU-minutes."]}}